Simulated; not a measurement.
{"formula": "NbS3", "space_group": "P2_1/m", "property": "relaxed structure and formation energy", "method": {"name": "r²SCAN+rVV10", "program": "dft", "known_error": "On layered crystals in our tests, it missed measured formation enthalpies by 0.08 eV per atom and volumes by 1.9% on average. Its competing phases and elements may have used any of our builds. Put on one zero, their energies agreed within 0.13 meV per atom in nine of ten, but about one magnetic run in fifty ended in another state."}, "notes": ["DFT took every step of the relaxation. No distortion of lower symmetry was looked for, except any that an order of spins or orbitals brings, so the crystal may be unstable against one.", "The hull is built from a list of measured and predicted phases of these elements, in the same method. Most of those were relaxed by a learned potential and then loosely by DFT, which in a few left the potential's cell as it was.", "In our tests the cohesive energies of 22 transition metals missed by 0.4 eV per atom on average, and a compound carries its elements' errors in proportion.", "The states at the Fermi level are averaged over about 0.1 eV.", "A label such as S1 counts that element's sites, in the structure's order.", "A crystal with this formula and space group has been made, but this one began from another, predicted structure, and needn't have the same arrangement of atoms.", "The formation energy is relative to bcc Nb and orthorhombic S₈."], "caution": "Some of these results are doubtful; see the notes after them.", "values": {"formation_energy_eV_per_atom": -0.925, "energy_above_hull_meV_per_atom": 49, "cohesive_energy_eV_per_atom": 4.92, "band_gap_eV": 0.0, "states_at_fermi_level_per_eV_per_atom": 0.29, "unenhanced_sommerfeld_coefficient_mJ_per_K2_per_mol_of_atoms": 0.68, "density_g_per_cm3": 4.32, "volume_Å3_per_atom": 18.17, "magnetic_order": "none", "dimensions_of_bonding": 2, "is_polar": false, "nearest_neighbours_Å": {"S–S": 2.33, "Nb–S": 2.51}, "neighbours": {"Nb": "8 S at 2.51 to 2.66 Å", "S1": "2 S at 2.33 and 2.57 Å and 2 Nb at 2.51 Å", "S2": "2 S at 2.33 and 2.57 Å and 2 Nb at 2.51 Å", "S3": "4 Nb (2 at 2.53, 1 at 2.65 and 1 at 2.66 Å)"}, "shortest_distances_of_other_pairs_Å": {"Nb–Nb": 3.35}, "lowest_mixture_of_other_formulas": [{"formula": "NbS4", "space_group": "C2/c", "share_of_atoms": 0.625, "formation_energy_eV_per_atom": -0.763, "structure_is_by_analogy": true}, {"formula": "NbS2", "space_group": "P6_3/mmc", "share_of_atoms": 0.375, "formation_energy_eV_per_atom": -1.225, "structure_is_from": "the Materials Project"}], "energy_above_that_mixture_meV_per_atom": 12}, "measured": ["Measured on NbS3 (type II, P21/m): band gap 0.38 eV (Peierls (CDW) gap 2Δ, below the Peierls transition, resistivity).", "Measured on NbS3 (distorted ZrSe3 type, P-1): density 4.143 g/cm³."], "structure": {"cell": {"a": 4.901, "b": 3.35, "c": 8.937, "beta": 97.89}, "sites": [["Nb", "2e", 0.2085, 0.25, 0.3354], ["S", "2e", 0.0709, 0.25, 0.8287], ["S", "2e", 0.5957, 0.25, 0.8299], ["S", "2e", 0.7378, 0.25, 0.451]], "relaxed_in": "r²SCAN+rVV10", "before_relaxation": {"source": "a calculated one from the Alexandria database", "space_group": "P2_1/m", "cell": {"a": 4.917, "b": 3.366, "c": 9.899, "beta": 96.27}, "sites": [["Nb", "2e", 0.2179, 0.25, 0.3545], ["S", "2e", 0.0388, 0.25, 0.8046], ["S", "2e", 0.5956, 0.25, 0.8049], ["S", "2e", 0.7395, 0.25, 0.4521]]}}, "notes_on_the_results": {"notes": ["Through its 8 S, Nb shares faces with 2 Nb, edges with 4 Nb, and corners with 2 Nb.", "The strongest bonds, judged by their lengths, form layers, and the shortest contact between those is S–S at 3.64 Å.", "Started from a learned potential's guess instead, DFT relaxes the crystal into another form, which isn't clearly lower.", "The crystal lies 49 meV per atom above another structure of this formula, one from the Materials Project in space group P2_1/m too but with its atoms arranged differently. That structure has a formation energy of −0.973 eV per atom and 18.9 Å³ per atom, and is listed with 24 atoms in its primitive cell. On its own mesh of k-points, that structure's gap is zero in r²SCAN+rVV10.", "No lower state came from starting with parallel spins."]}, "run_times": {"relaxation_and_ground_state": ["The learned potential PET-MAD, first guess at the structure, which DFT may not use (8 atoms): 13 s on 4 vCPUs (AMD EPYC).", "r²SCAN+rVV10 single point, 7 runs (8 atoms): from 7 s (210 k-points, light settings) to 10 s (240 k-points, light settings) on 4 vCPUs (AMD EPYC), summing to 58 s.", "r²SCAN+rVV10 single point, 10 runs (spin-polarised, light settings): from 5 s (8 atoms, 210 k-points) to 12 s (16 atoms, 120 k-points) on 16 vCPUs (AMD EPYC), summing to 75 s.", "r²SCAN+rVV10 relaxation, 6 runs (8 atoms): from 4 s (120 k-points, 6 steps) to 28 s (600 k-points, 11 steps) on 16 vCPUs (AMD EPYC), summing to 91 s.", "r²SCAN+rVV10 single point with band energies (8 atoms, 288 k-points, bands at 438 k-points): 12 s on 16 vCPUs (AMD EPYC).", "Together these used 52 vCPU-minutes."]}}